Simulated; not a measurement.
{"formula": "C12H12N2O8S", "space_group": "P-1", "property": "spin–orbit splittings at the band edges", "method": {"name": "r²SCAN with spin–orbit coupling", "program": "dft", "known_error": "In our tests on 11 semiconductors with no atom heavier than tellurium, r²SCAN's split-off energies were typically 5% under the measured ones (in Carrier and Wei, arXiv:cond-mat/0403409), while its gaps are usually too narrow, and its spin splittings have had only one test against measurement (Sakano et al., arXiv:1205.3005)."}, "notes": ["The bands, and so the gap, were made self-consistent with spin–orbit coupling, with no atom moved.", "The crystal has an inversion, which with time reversal keeps every level twofold, so no band's spins are split.", "Coordinates of k are in the reciprocal axes of the conventional cell.", "The remaining notes are on the crystal's structure and ground state.", "In a crystal of molecules, the gap in r²SCAN+rVV10 was typically 35 to 45% narrower than by G₀W₀ in our tests."], "structure": {"cell": {"a": 6.814, "b": 8.312, "c": 12.042, "alpha": 100.61, "beta": 94.32, "gamma": 103.01}, "sites": [["C", "2i", 0.0628, 0.2106, 0.0186], ["C", "2i", 0.0905, 0.4592, 0.1601], ["C", "2i", 0.0944, 0.0705, 0.3528], ["C", "2i", 0.1113, 0.5455, 0.874], ["C", "2i", 0.1157, 0.2427, 0.3871], ["C", "2i", 0.1776, 0.3349, 0.1065], ["C", "2i", 0.1878, 0.9882, 0.4225], ["C", "2i", 0.1988, 0.4054, 0.8207], ["C", "2i", 0.2217, 0.6766, 0.9595], ["C", "2i", 0.2343, 0.3311, 0.4885], ["C", "2i", 0.2608, 0.5169, 0.5235], ["C", "2i", 0.3258, 0.243, 0.555], ["H", "2i", 0.0011, 0, 0.275], ["H", "2i", 0.039, 0.31, 0.3361], ["H", "2i", 0.1243, 0.1151, 0.9689], ["H", "2i", 0.1757, 0.5616, 0.2278], ["H", "2i", 0.1749, 0.8534, 0.4039], ["H", "2i", 0.2245, 0.8948, 0.0721], ["H", "2i", 0.3325, 0.3332, 0.1312], ["H", "2i", 0.3541, 0.0092, 0.5772], ["H", "2i", 0.3798, 0.6914, 0.9889], ["H", "2i", 0.3711, 0.7077, 0.6466], ["H", "2i", 0.42, 0.3001, 0.6347], ["H", "2i", 0.4363, 0.3143, 0.8281], ["O", "2i", 0.0993, 0.2901, 0.7465], ["O", "2i", 0.2074, 0.6, 0.4587], ["O", "2i", 0.2693, 0.9875, 0.8455], ["O", "2i", 0.3494, 0.5792, 0.6287], ["O", "2i", 0.3861, 0.4181, 0.8642], ["O", "2i", 0.3885, 0.0555, 0.1474], ["O", "2i", 0.4077, 0.8992, 0.6706], ["O", "2i", 0.4602, 0.8186, 0.2191], ["N", "2i", 0.1317, 0.792, 0.0111], ["N", "2i", 0.2982, 0.076, 0.521], ["S", "2i", 0.4543, 0.0029, 0.7905]], "relaxed_in": "r²SCAN+rVV10", "starting_structure": "a measured one from the Crystallography Open Database"}, "values": {"r²SCAN_gap_without_the_coupling_eV": 2.95, "r²SCAN_gap_with_the_coupling_eV": 2.95, "valence_top_at": "near k = (0.42, 0.33, −0.08)", "conduction_bottom_at": "zone-boundary point k = (0.5, 0, 0)", "valence_spin_splitting_meV": 0, "valence_spin_splitting_coefficient_α_eV_Å": 0, "conduction_spin_splitting_meV": 0, "conduction_spin_splitting_coefficient_α_eV_Å": 0}, "ground_state": {"method": "r²SCAN+rVV10", "program": "dft", "energy_above_hull_meV_per_atom": 184, "magnetic_order": "none"}, "notes_on_the_results": {"notes": ["Without the coupling, neither edge is a threefold level that lies clear of the other bands, so no split-off energy is given.", "The remaining notes are on the crystal's structure and ground state.", "Its volume ends 6% smaller than in the measured structure from which it began. The calculation leaves out thermal and zero-point expansion."]}, "run_times": {"this_property": ["r²SCAN single point, 2 runs (70 atoms): 18 s (18 k-points) and 54 s (72 k-points) on 16 vCPUs (Intel Xeon).", "r²SCAN single point with band energies, 2 runs (70 atoms, 18 k-points): 15 s (bands at 46 k-points) and 33 s (bands at 95 k-points) on 16 vCPUs (AMD EPYC).", "r²SCAN+SOC single point with band energies (70 atoms, 18 k-points, with a search for the band edges over many further k-points): 30 s on 16 vCPUs (AMD EPYC).", "Together these used 40 vCPU-minutes."]}}